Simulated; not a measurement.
{"formula": "LiC2HO4·H2O", "space_group": "P1", "property": "a calculation that gave no result", "of": {"calculation": "Bader's analysis"}, "method": {"name": "Bader's analysis, for the crystal as relaxed in r²SCAN", "program": "dft"}, "notes": ["The remaining notes are on the crystal's structure and ground state.", "The gap in r²SCAN is typically 20 to 30% too narrow, by our tests."], "structure": {"cell": {"a": 3.379, "b": 5.018, "c": 6.123, "alpha": 78.45, "beta": 84.81, "gamma": 81.87}, "sites": [["Li", "1a", 0, 0, 0], ["H", "1a", 0.3968, 0.3753, 0.0465], ["H", "1a", 0.4563, 0.3351, 0.8012], ["H", "1a", 0.7241, 0.2204, 0.428], ["C", "1a", 0.0732, 0.8682, 0.5054], ["C", "1a", 0.2929, 0.6343, 0.3922], ["O", "1a", 0.0895, 0.87, 0.7023], ["O", "1a", 0.2496, 0.6509, 0.1904], ["O", "1a", 0.4544, 0.2325, 0.9555], ["O", "1a", 0.5029, 0.4474, 0.517], ["O", "1a", 0.8767, 0.0562, 0.36]], "relaxed_in": "r²SCAN", "starting_structure": "a calculated one from the Materials Project"}, "ground_state": {"method": "r²SCAN", "program": "dft", "energy_above_hull_meV_per_atom": 54, "magnetic_order": "none"}, "notes_on_the_results": {"notes": ["The DFT code has no result, since this run didn't finish."]}, "run_times": {"this_calculation": ["r²SCAN single point with Bader charges, stopped by an error, 3 runs (11 atoms, 396 k-points): 74 s to 1.8 min each on 16 vCPUs (AMD EPYC), summing to 4.6 min."]}}